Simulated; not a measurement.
{"formula": "BiGaS3", "space_group": "Ama2", "property": "Seebeck coefficient against doping and temperature", "of": {"carriers": "electrons"}, "method": {"name": "Boltzmann equation at a constant relaxation time, on HSE06's bands with spin–orbit coupling, as our own script fitted them to its levels and r²SCAN's", "program": "The DFT code and BoltzTraP2 26.3.1", "known_error": "In our only tests with gaps over 1 eV in r²SCAN, on three oxides and TiCoSb, whose gaps reach 2.2 eV, it fell short of all 14 measured coefficients, typically by a third. Our checks add no k-points between the lines that a note describes, so a value can occasionally be off by several times what they show, above all where many bands cross near an edge, as in a supercell."}, "notes": ["Each mass is that of one parabolic band with as many electrons and the same conductivity or Seebeck coefficient.", "The values without an axis are for grains of all orientations side by side.", "While one sign of carrier conducts, the coefficient depends on how the relaxation time changes with energy, and not on its length. The second set of values has scattering in proportion to the density of states, which in doped crystals missed measurements by more, nearly always falling short, and sometimes had the wrong sign.", "Doping only moves the Fermi level in the static crystal's bands, which is crude at 10²¹ per cm³. Phonon drag and polarons are left out, and whether the crystal can be so doped or so heated isn't calculated.", "The remaining notes are on the crystal's structure and ground state.", "Without spin–orbit coupling, the gap in r²SCAN+rVV10 of a compound of Pb, Bi or Po can be far wider than the real one, as it is in PbTe and Bi₂Te₃.", "With spin–orbit coupling a gap in r²SCAN+rVV10 is usually too narrow, so it needn't be nearer the real one than the gap without."], "caution": "The crystal's structure or ground state is in some doubt; see the notes after the results.", "values": {"net_doping_per_cm3": [1e+18, 1e+19, 1e+20, 1e+21], "seebeck_coefficient_microvolt_per_K": {"300 K": [-399, -209, -72, -42], "600 K": [-512, -318, -157, -73], "900 K": [-602, -406, -227, -101]}, "seebeck_coefficient_with_scattering_by_density_of_states_microvolt_per_K": {"300 K": [-347, -158, -16, 28], "600 K": [-433, -238, -62, 36], "900 K": [-502, -304, -118, 17]}, "seebeck_coefficient_by_axis_microvolt_per_K": {"a": {"300 K": [-402, -211, -77, -51], "600 K": [-520, -326, -168, -85], "900 K": [-617, -421, -243, -116]}, "b": {"300 K": [-400, -210, -71, -28], "600 K": [-507, -312, -148, -53], "900 K": [-588, -392, -210, -76]}, "c": {"300 K": [-394, -203, -65, -52], "600 K": [-504, -311, -154, -85], "900 K": [-602, -406, -231, -114]}}, "conductivity_over_relaxation_time_1e18_per_ohm_m_s": {"300 K": [0.057, 0.56, 4.4, 20], "600 K": [0.044, 0.43, 3.6, 17], "900 K": [0.03, 0.3, 2.6, 15]}, "conductivity_over_relaxation_time_by_axis_1e18_per_ohm_m_s": {"a": {"300 K": [0.065, 0.64, 5.2, 29], "600 K": [0.052, 0.51, 4.3, 24], "900 K": [0.038, 0.37, 3.4, 21]}, "b": {"300 K": [0.078, 0.76, 5.9, 23], "600 K": [0.06, 0.58, 4.7, 19], "900 K": [0.039, 0.38, 3.3, 16]}, "c": {"300 K": [0.029, 0.28, 2.0, 9.8], "600 K": [0.021, 0.21, 1.6, 8.3], "900 K": [0.014, 0.14, 1.2, 7.3]}}, "undoped_seebeck_coefficient_microvolt_per_K": {"900 K": -364}, "undoped_seebeck_coefficient_with_scattering_by_density_of_states_microvolt_per_K": {"900 K": -996}, "undoped_seebeck_coefficient_by_axis_microvolt_per_K": {"a": {"900 K": -52}, "b": {"900 K": -837}, "c": {"900 K": -361}}, "undoped_conductivity_over_relaxation_time_1e18_per_ohm_m_s": {"900 K": 3.7e-05}, "undoped_conductivity_over_relaxation_time_by_axis_1e18_per_ohm_m_s": {"a": {"900 K": 5.6e-05}, "b": {"900 K": 3.7e-05}, "c": {"900 K": 1.8e-05}}, "undoped_carriers_of_each_sign_per_cm3": {"900 K": 810000000000000.0}, "fermi_level_above_the_conduction_band_bottom_eV": {"300 K": [-0.05, 0.01, 0.14, 0.32], "600 K": [-0.18, -0.05, 0.1, 0.3], "900 K": [-0.34, -0.16, 0.03, 0.27]}, "conductivity_mass_in_electron_masses": {"300 K": [0.49, 0.5, 0.64, 1.4], "600 K": [0.63, 0.65, 0.79, 1.6], "900 K": [0.93, 0.94, 1.1, 1.9]}, "seebeck_mass_in_electron_masses": {"300 K": [0.48, 0.48, 0.54, 1.4], "600 K": [0.58, 0.59, 0.7, 1.3], "900 K": [0.77, 0.78, 0.87, 1.2]}, "highest_power_factor_over_relaxation_time_1e10_W_per_m_K2_s": {"300 K": 4.9, "600 K": 11, "900 K": 17}, "doping_at_that_power_factor_per_cm3": {"300 K": 6e+20, "600 K": 5e+20, "900 K": 5e+20}, "seebeck_coefficient_at_that_power_factor_microvolt_per_K": {"300 K": -58, "600 K": -99, "900 K": -139}, "with_a_coefficient_of_at_least_100_microvolt_per_K": {"highest_power_factor_over_relaxation_time_1e10_W_per_m_K2_s": {"300 K": 2.7, "600 K": 11}, "doping_at_that_power_factor_per_cm3": {"300 K": 3e+19, "600 K": 5e+20}, "seebeck_coefficient_at_that_power_factor_microvolt_per_K": {"300 K": -143, "600 K": -100}}, "gap_of_these_bands_eV": 1.95}, "structure": {"cell": {"a": 3.872, "b": 21.377, "c": 6.173}, "sites": [["Bi", "4b", 0.25, 0.1625, 0], ["Ga", "4b", 0.25, 0.3874, 0.0495], ["S", "4b", 0.25, 0.0693, 0.7074], ["S", "4b", 0.25, 0.2904, 0.2044], ["S", "4b", 0.25, 0.4103, 0.6973]], "relaxed_in": "r²SCAN+rVV10", "starting_structure": "a calculated one from the Alexandria database"}, "ground_state": {"method": "r²SCAN+rVV10", "program": "dft", "energy_above_hull_meV_per_atom": 43, "magnetic_order": "none"}, "notes_on_the_results": {"notes": ["The bands are r²SCAN's, corrected by a fit to HSE06's own levels at 44 k-points. Near the edges the fit misses a point that is left out of it by about 7 meV, on average.", "The bands have a gap of 1.95 eV, against a gap of 1.59 eV in r²SCAN with spin–orbit coupling.", "Within 0.3 eV of their bottom, the conduction bands have minima at the zone-boundary point k = (0, 1, 0) (one valley) and at a point near k = (0.26, 0.02, 0.32) (4 valleys, in one spin–orbit branch, 0.23 eV higher). Here k is in the reciprocal axes of the conventional cell. Valleys with a barrier of under 15 meV between them count as one. Where the coupling parts the spins, a valley that is named for a point may lie beside it. Where two bands cross, the interpolation can make the crossing look like a valley.", "The sums count the calculated bands' states within 1.2 eV of the band edges, with BoltzTraP2's limit on the Fermi function's argument (fd._FD_XMAX) set to 60. For the second set, our script finds the mean squared velocity at each energy in bins of 0.005 meV, on up to eight randomly shifted k-meshes.", "BoltzTraP2 interpolated the bands from 896 k-points that symmetry leaves distinct, and misses further points near the edges by about 1 meV. The crystal's lattice planes lie up to 10.7 Å apart, so each k-point near a band edge was put on a line of 16 across the zone, at right angles to those planes. As a check, the sums were repeated with lines of half as many, and with a Fourier series that is smoother from one line to the next, each time with other random shifts. That changes the given tables of Seebeck coefficients and conductivities by 2% or less, with a coefficient's size taken as at least 86 μV/K and at most 500.", "The undoped values hang on the gap, and the coefficient above all on the assumption that electrons and holes have the same relaxation time. At 900 K they hold only for a perfect crystal, since a real one's defects can outnumber so few carriers. At 300 and 600 K so few carriers cross the gap that they aren't given.", "The highest power factor is sought among the dopings of 10¹⁷ to 10²¹ per cm³ that give the coefficient the carriers' own sign, and leave the Fermi level within 0.5 eV of the gap. At 300 and 600 K its coefficient is under 100 μV/K in size, so the carriers' own conduction of heat would leave a poor thermoelectric.", "The remaining notes are on the crystal's structure and ground state.", "Learned potentials relaxed some other structures of this formula and put them higher, and DFT didn't calculate them, so one may still be lower."]}, "run_times": {"this_property": ["r²SCAN single point, 2 runs (10 atoms): 5 s (40 k-points) and 26 s (144 k-points) on 4 vCPUs.", "r²SCAN single point with band energies, 2 runs (10 atoms, 40 k-points): 6 s (bands at 11 k-points) and 10 s (bands at 62 k-points) on 4 vCPUs (AMD EPYC 9R45).", "r²SCAN+SOC single point with band energies, 5 runs (10 atoms, 40 k-points): from 9 s (bands at 8 k-points) to 47 s (bands at 140 k-points) on 16 vCPUs (AMD EPYC), summing to 1.9 min.", "r²SCAN+SOC single point with band energies (10 atoms, 40 k-points, bands at 4 k-points): 18 s on 4 vCPUs (AMD EPYC).", "Gaussian-process model of a hybrid's correction to the bands, 3 runs: 1 to 2 s each on 4 vCPUs (AMD EPYC), summing to 5 s.", "HSE06+SOC single point with band energies, 2 runs (10 atoms, 18 k-points, light settings): 2.6 min (bands at 16 k-points) and 3.0 min (bands at 20 k-points) on 16 vCPUs (AMD EPYC).", "r²SCAN+SOC single point with band energies, 5 runs (10 atoms, 40 k-points, bands at 136 k-points): 1.9 to 3.1 min each on 16 vCPUs (Intel Xeon), summing to 12 min.", "BoltzTraP2, band interpolation and Boltzmann transport, 3 runs (10 atoms, 20 bands): from 16 s (478 irreducible k-points) to 21 s (896 irreducible k-points) on 4 vCPUs (AMD EPYC), summing to 54 s.", "BoltzTraP2, band interpolation and search for valleys (10 atoms, 20 bands, 222 irreducible k-points): 2 s on 4 vCPUs (AMD EPYC).", "Together these used 5.2 vCPU-hours."]}}